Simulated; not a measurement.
{"title": "On bare rutile GeO₂(110), one Ge atom takes 1 hfac", "sort": "removal by an acid", "process": "A model of a step in thermal atomic layer etching. Materials and reagents are varied systematically, so this pair needn't be a known or workable etch.", "surface": "bare rutile GeO₂(110). The reacting atom is one of the top Ge atoms, chosen for its low coordination. It starts with 5 O as neighbours.", "notation": "Each energy is that of its equation's right side less the left, so it's negative where energy is released. What isn't in square brackets is a gas. hfac is hexafluoroacetylacetonate.", "series": [{"series": "On oxides, a metal atom takes 1 hfac", "what_changes": "the surface", "here": "bare rutile GeO₂(110)"}, {"series": "On the (110) face of a rutile dioxide, a metal atom takes 1 hfac", "what_changes": "the compound", "here": "GeO₂"}, {"series": "On bare rutile GeO₂(110), one Ge atom takes 1 of an anionic ligand", "what_changes": "the ligand", "here": "hfac"}, {"series": "On bare rutile GeO₂(110), one Ge atom takes one hfac after another", "what_changes": "their number", "here": 1}], "method": {"slab": "The slab was cut from the bulk crystal, with 4 trilayers, of which the lowest 2 are held. Its back is bare and relaxed. For this record DFT relaxed all but the 96 held atoms of the slab's 192 (Ge₆₄O₁₂₈), in a periodic cell of 13.05 by 12.44 Å at 118° (1.43 nm²) that is 32.5 Å high.", "dft": "Plane-wave PAW DFT in our DFT code, with a cutoff of 570 eV (around which the plane waves fade out), the Γ point alone, Gaussian smearing of 0.02 eV and a dipole correction. Each gas is one molecule in a box, at the same cutoff. Structures were converged on r²SCAN+rVV10's own forces, to 0.03 eV/Å unless a doubt says otherwise, by our optimiser, in which a learned potential only chooses the next point. Each energy is then a single point with a search for lower electronic states, magnetic ones included. The values in HSE06-D3(BJ), rev-vdW-DF2, RPBE and ωB97M-V are such single points on r²SCAN+rVV10's structures, and not those methods' own minima or saddles. RPBE has no dispersion term, so can put a state that dispersion binds, as it does a large adsorbed molecule, far too high.", "search": "Each changed surface was searched with the potential PET-MAD-S 1.6, learned from r²SCAN without spin, with D3(BJ) added, in 432 relaxations from random starts, short hot dynamics, ligands placed anew, hops of anions and hops of protons. Only forms in which every ligand is whole and bonded to the reacting atom, and no other metal atom has moved by over 1.6 Å, were counted. Those counts include a deeper search, from new starts and with more moves of anions, for the surface with 1 hfac on its Ge atom and 1 H on its O atoms. Molecules' shapes and spins were searched with the learned potential OrbMol-v2. DFT relaxed the lowest one or few of each, and its own lowest is given. A lower form may exist."}, "known_errors": ["This sort missed our check against whether acetylacetone etches oxide powders continuously, a little or not at all, which tests only an order. Over 9 cases, the energy of an atom's whole removal from one flat face in r²SCAN+rVV10 put 7 of 20 like pairs (35%) in the measured order, where the mark was 75% and chance gives 50%. So these energies alone don't tell which oxides an acid etches. No other acid was tested. Split afterwards, 4 of 6 pairs of one valence were right, but only 3 of the other 14. The likely reason is that these energies lack the entropy of the gas that is used up, and so favour a metal that takes more ligands.", "A search with twice the effort and another seed led DFT to a form of one of the changed surfaces over 0.1 eV lower in 11 of 46 repeated cases (by up to 1.33 eV). Those repeats were made without any deeper search. On halides, slabs with 1.5 to 2.1 times the atoms changed 12 cases' energies by 0.076 eV on average (2.1% of their mean size), and by at most 0.22. VASP, on the same structures and where it found the same total moments, changed 26 cases' energies by 0.035 eV on average (1.3% of their mean size), and by at most 0.18. A finer k-mesh changed 24 cases' energies by 0.007 eV on average (0.2% of their mean size), and by at most 0.08.", "With two or more ligands on the atom, one search alone can miss a far lower form. ", "Molecules and crystals passed our check of the changes between like cases, against measured or tabulated enthalpies, which include the vibrations that these energies lack. r²SCAN+rVV10's mean errors, with their shares of the enthalpies' mean size, were 0.17 eV (5%) for 19 sublimations of halides, 0.10 eV (9%) for 13 gaseous dimers and adducts, 0.31 eV (33%) for 9 gas reactions that each exchange two to four F for Cl (half of it from InF₃ alone) and 0.33 eV (35%) for 4 reactions that form gaseous acetylacetonates. In the first two groups its values mostly lie above the enthalpies. On r²SCAN+rVV10's structures the four shares were 4, 8, 50 and 52% in HSE06-D3(BJ); 11, 10, 39 and 46% in rev-vdW-DF2; 43, 42, 41 and 53% in RPBE; 4, 5, 35 and 24% in ωB97M-V.", "Energies are electronic ones, extrapolated to no smearing, with no zero-point, thermal or entropy terms and no spin–orbit coupling. They hold for this slab and coverage, and the slab's size wasn't varied for this case.", "These are differences between minima. No barrier was calculated, nor any decomposition of the ligands, and each gas is the one written molecule, though some would condense or form larger ones."], "doubts": ["Binding on this face changes with the number of layers. On the bare slab, split water is bound about 0.1 eV (7%) more weakly than with five or six."], "values": [{"quantity": "energy to take up the last ligand from its acid", "definition": "[the starting surface] + Hhfac → [the surface with 1 hfac on its Ge atom and 1 H on its O atoms]", "eV": {"r²SCAN+rVV10": -2.52, "HSE06-D3(BJ)": -2.3, "rev-vdW-DF2": -1.9, "RPBE": -0.11, "ωB97M-V": -2.64}, "agreement": "The 4 methods with dispersion agree on the sign, and span 0.74 eV, or 29% of r²SCAN+rVV10's value. RPBE, without dispersion, has the same sign as r²SCAN+rVV10."}], "states": {"about": "All of these are r²SCAN+rVV10's, unless a key names another method. An atom's number is its place in the cell, and a bonded neighbour is any atom within about 1.3 times the sum of the covalent radii. A slab's gap and edges are those of the whole thin slab at its k-points, surface states and underside included, so they aren't the material's own. The dipole is the whole cell's, and is positive where its positive end is on top. Numbers differ from state to state. Positions are those of the reacting atom, its ligands and their bonded neighbours, or of the atoms around a vacancy, with the vacuum along +z.", "each": [{"state": "the starting surface", "formula": "Ge₆₄O₁₂₈", "bonded_neighbours_Å": {"Ge154": "O138 1.79, O175 1.87, O170 1.87, O178 1.87, O183 1.87"}, "bonds_that_tie_it_to_the_surface_Å": {"Ge154": [1.79, 1.87, 1.87, 1.87, 1.87]}, "bader_charges_e": {"Ge154": 2.53}, "gap_eV": {"r²SCAN+rVV10": 2.3, "HSE06-D3(BJ)": 3.5}, "band_edges_from_the_vacuum_eV": {"r²SCAN+rVV10": {"highest_filled": -8.28, "lowest_empty": -5.98}, "HSE06-D3(BJ)": {"highest_filled": -9.14, "lowest_empty": -5.64}}, "dipole_e_Å": 0.0, "positions_Å": "O138 6.08 6.84 14.67; Ge154 6.08 6.84 16.47; O170 6.79 8.54 16.76; O175 4.27 7.17 16.76; O178 7.89 6.50 16.76; O183 5.37 5.14 16.76"}, {"state": "the surface with 1 hfac on its Ge atom and 1 H on its O atoms", "formula": "Ge₆₄C₅H₂O₁₃₀F₆", "other_starts_relaxed_by_dft_lie_higher_by_eV": [0.09, 0.16], "bonded_neighbours_Å": {"Ge154": "O175 1.87, O183 1.88, O178 1.88, O170 1.89, O138 1.91, O194 1.94", "H193": "O191 0.97"}, "bonds_that_tie_it_to_the_surface_Å": {"Ge154": [1.87, 1.88, 1.88, 1.89, 1.91]}, "ligands'_bonds_to_metal_atoms_Å": ["hfac: O194–Ge154 1.94, O206–Ge159 1.95"], "rise_from_its_starting_place_Å": 0.17, "bader_charges_e": {"Ge154": 2.61, "O194": -1.24, "O206": -1.26, "sum over the ligands": -0.71}, "gap_eV": {"r²SCAN+rVV10": 2.31, "HSE06-D3(BJ)": 3.24}, "band_edges_from_the_vacuum_eV": {"r²SCAN+rVV10": {"highest_filled": -7.74, "lowest_empty": -5.43}, "HSE06-D3(BJ)": {"highest_filled": -8.32, "lowest_empty": -5.08}}, "dipole_e_Å": 0.4, "positions_Å": "O138 6.10 6.84 14.72; Ge154 6.10 6.82 16.63; Ge159 3.56 5.46 16.61; O170 6.83 8.57 16.68; O175 4.26 7.17 16.66; O178 7.95 6.50 16.68; O183 5.40 5.08 16.59; O191 5.03 2.74 17.93; H193 4.69 3.38 18.58; O194 6.15 6.81 18.56; C195 5.52 7.39 19.49; C196 6.40 8.31 20.37; F197 7.52 8.64 19.75; F198 5.75 9.41 20.73; F199 6.73 7.64 21.49; C200 4.21 7.17 19.93; C201 3.40 6.15 19.48; C202 2.13 5.85 20.29; F203 1.51 6.95 20.70; F204 2.48 5.14 21.39; F205 1.28 5.10 19.59; O206 3.65 5.30 18.56; H207 3.85 7.78 20.74"}, {"state": "Hhfac", "formula": "C₅H₂O₂F₆", "bonded_neighbours_Å": {"H1": "O14 1.01"}, "bader_charges_e": {"H1": 0.65, "O14": -1.16}}]}, "run_times": ["r²SCAN+rVV10 relaxation in our DFT code, with the learned potential PET-MAD choosing the steps, 4 runs (192 to 207 atoms): 78 to 351 s each on 16 vCPUs (AMD EPYC, Intel Xeon).", "r²SCAN+rVV10 single point in our DFT code, with a search for lower electronic states, 4 runs (192 to 207 atoms): 128 to 419 s each on 16 vCPUs (AMD EPYC, Intel Xeon).", "search for low forms with the learned potential PET-MAD and D3(BJ), 5 runs (192 to 207 atoms): 2,578 to 8,402 s each on 16 vCPUs (AMD EPYC, Intel Xeon).", "rev-vdW-DF2 single point in our DFT code, with a search for lower electronic states, 2 runs (192 to 207 atoms): 152 to 468 s each on 16 vCPUs (AMD EPYC 9755, Intel Xeon).", "RPBE single point in our DFT code, with a search for lower electronic states, 2 runs (192 to 207 atoms): 113 to 135 s each on 16 vCPUs (AMD EPYC 9755).", "HSE06-D3(BJ) single point in our DFT code, with a search for lower electronic states, 2 runs (192 to 207 atoms): 20 to 26 s each on one H100.", "ωB97M-V single point in our DFT code, with a search for lower electronic states, 2 runs (192 to 207 atoms): 46 to 65 s each on one H100.", "search for a molecule's low forms with the learned potential OrbMol-v2 (15 atoms): 82 s on 8 vCPUs (AMD EPYC).", "r²SCAN+rVV10 relaxation of a molecule in our DFT code, with the learned potential OrbMol-v2 choosing the steps (15 atoms): 27 s on 16 vCPUs (AMD EPYC).", "r²SCAN+rVV10 single point of a molecule in our DFT code, with a search for lower electronic states (15 atoms): 29 s on 16 vCPUs (AMD EPYC).", "rev-vdW-DF2 single point of a molecule in our DFT code, with a search for lower electronic states (15 atoms): 20 s on 16 vCPUs (AMD EPYC).", "RPBE single point of a molecule in our DFT code, with a search for lower electronic states (15 atoms): 13 s on 16 vCPUs (AMD EPYC).", "HSE06-D3(BJ) single point of a molecule in our DFT code, with a search for lower electronic states (15 atoms): 19 s on one H200.", "ωB97M-V single point of a molecule in our DFT code, with a search for lower electronic states (15 atoms): 22 s on one H200."]}